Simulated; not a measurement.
{"formula": "Ca2Pt3InAl4", "space_group": "P-4m2", "property": "relaxed structure and formation energy", "method": {"name": "r²SCAN", "program": "our DFT code", "known_error": "On alloys and other crystals with few anions or none in our tests, it missed measured formation enthalpies by 0.05 eV per atom and volumes by 1.5% on average. Its competing phases and elements may have used any of our builds. Put on one zero, their energies agreed within 0.13 meV per atom in nine of ten, but about one magnetic run in fifty ended in another state."}, "notes": ["A learned potential took the relaxation's first steps, and DFT finished it. No distortion of lower symmetry was looked for, except any that an order of spins or orbitals brings, so the crystal may be unstable against one.", "The values with spin–orbit coupling rest on a further run, with no atom moved. All the others leave it out. In our tests on six compounds, our DFT code and VASP differed by 0.01 eV per atom on average in the coupling's effect on the formation energy.", "The hull is built from a list of measured and predicted phases of these elements, in the same method. Most of those were relaxed by a learned potential and then loosely by DFT, which in a few left the potential's cell as it was.", "In our tests the cohesive energies of 22 transition metals missed by 0.4 eV per atom on average, and a compound carries its elements' errors in proportion.", "The states at the Fermi level are averaged over about 0.1 eV.", "A label such as Pt1 counts that element's sites, in the structure's order.", "The formation energy is relative to fcc Ca, fcc Pt, tetragonal In and fcc Al.", "Our list of phases has no other structure of this formula, so none was compared."], "structure": {"cell": {"a": 4.244, "c": 10.864}, "sites": [["Ca", "2g", 0, 0.5, 0.2573], ["Pt", "1a", 0, 0, 0], ["Pt", "2g", 0, 0.5, 0.6258], ["In", "1b", 0.5, 0.5, 0], ["Al", "1c", 0.5, 0.5, 0.5], ["Al", "1d", 0, 0, 0.5], ["Al", "2g", 0, 0.5, 0.8528]], "relaxed_in": "r²SCAN", "before_relaxation": {"source": "a calculated one from the Alexandria database", "space_group": "P-4m2", "cell": {"a": 4.248, "c": 11.02}, "sites": [["Ca", "2g", 0, 0.5, 0.2575], ["Pt", "1a", 0, 0, 0], ["Pt", "2g", 0, 0.5, 0.6268], ["In", "1b", 0.5, 0.5, 0], ["Al", "1c", 0.5, 0.5, 0.5], ["Al", "1d", 0, 0, 0.5], ["Al", "2g", 0, 0.5, 0.8527]]}}, "values": {"formation_energy_eV_per_atom": -0.897, "energy_above_hull_meV_per_atom": 91, "cohesive_energy_eV_per_atom": 4.69, "band_gap_eV": 0.0, "states_at_fermi_level_per_eV_per_atom": 0.45, "unenhanced_sommerfeld_coefficient_mJ_per_K2_per_mol_of_atoms": 1.06, "density_g_per_cm3": 7.54, "volume_Å3_per_atom": 19.56, "magnetic_order": "none", "formation_energy_with_spin_orbit_eV_per_atom": -0.882, "band_gap_with_spin_orbit_eV": 0.0, "states_at_fermi_level_with_spin_orbit_per_eV_per_atom": 0.43, "dimensions_of_bonding": 3, "is_polar": false, "nearest_neighbours_Å": {"Pt–Al": 2.47, "In–Al": 2.66, "Ca–Al": 3.23}, "neighbours": {"Ca": "8 Al (4 at 3.23 and 4 at 3.38 Å), 6 Pt (4 at 3.26 and 2 at 3.51 Å) and 2 In at 3.51 Å", "Pt1": "4 Al at 2.66 Å, 4 In at 3.00 Å and 4 Ca at 3.51 Å [distorted cuboctahedron]", "Pt2": "5 Al (1 at 2.47 and 4 at 2.52 Å) and 4 Ca at 3.26 Å", "In": "4 Al at 2.66 Å, 4 Pt at 3.00 Å and 4 Ca at 3.51 Å [distorted cuboctahedron]", "Al1 and Al2": "4 Pt at 2.52 Å, 4 Al at 3.00 Å and 4 Ca at 3.38 Å [distorted cuboctahedron]", "Al3": "3 Pt (1 at 2.47 and 2 at 2.66 Å), 2 In at 2.66 Å and 4 Ca at 3.23 Å"}, "lowest_mixture_of_other_formulas": [{"formula": "CaPt3Al5", "space_group": "Pnma", "share_of_atoms": 0.45, "formation_energy_eV_per_atom": -1.036, "structure_is_by_analogy": true}, {"formula": "CaPt2Al2", "space_group": "I4/mmm", "share_of_atoms": 0.25, "formation_energy_eV_per_atom": -1.108, "structure_is_from": "OQMD"}, {"formula": "CaIn2", "space_group": "P6_3/mmc", "share_of_atoms": 0.15, "formation_energy_eV_per_atom": -0.594, "structure_is_from": "the Materials Project"}, {"formula": "CaPtAl", "space_group": "Pnma", "share_of_atoms": 0.15, "formation_energy_eV_per_atom": -1.034, "structure_is_from": "the Materials Project"}], "energy_above_that_mixture_meV_per_atom": 91}, "notes_on_the_results": {"notes": ["No lower state came from starting with parallel or opposed spins."]}, "run_times": {"relaxation_and_ground_state": ["The learned potential PET-MAD, first guess at the structure, which DFT may not use (10 atoms): 14 s on 4 vCPUs (AMD EPYC).", "Our DFT code, r²SCAN single point, 9 runs (10 atoms): from 8 s (216 k-points, light settings) to 30 s (196 k-points, spin-polarised, light settings) on 4 vCPUs (AMD EPYC), summing to 2.6 min.", "Our DFT code, r²SCAN single point, 3 runs (20 atoms, spin-polarised, light settings): from 13 s (98 k-points) to 25 s (108 k-points) on 16 vCPUs (AMD EPYC), summing to 51 s.", "Our DFT code, r²SCAN relaxation (10 atoms, 196 k-points, 5 steps): 20 s on 4 vCPUs (AMD EPYC).", "Our DFT code, r²SCAN relaxation (10 atoms, 432 k-points, 5 steps): 13 s on 16 vCPUs (AMD EPYC).", "Our DFT code, r²SCAN single point with band energies (10 atoms, 256 k-points, bands at 130 k-points): 12 s on 16 vCPUs (AMD EPYC).", "Our DFT code, r²SCAN single point with density of states (10 atoms, 147 k-points, 1,176-point k-mesh for the density of states): 15 s on 16 vCPUs (AMD EPYC).", "Our DFT code, r²SCAN+SOC single point with density of states (10 atoms, 147 k-points, 1,176-point k-mesh for the density of states): 35 s on 16 vCPUs (Intel Xeon).", "Together these used 46 vCPU-minutes."]}}